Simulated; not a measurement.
{"series": "CH3CH2C(O)CHCHCHCH* → CH3CHC(O)CHCHCHCH* + H*, on the clean faces of conductors", "what_changes": "the face", "about": "These values are gathered from the members' own records, and the series may have further members that aren't given here. A pair of members is compared in the methods that have both. The methods disagree on it if two put it in opposite orders, each by more than any stated margin, and it's otherwise too close to tell if one is within that margin. Signs are counted likewise. A percentage is null where the mean size is within the margin. Agreement between methods doesn't show that they're right.", "quantities": [{"quantity": "the reaction's energy, in eV", "methods_and_checks": ["Plane-wave PAW DFT. rev-vdW-DF2 made the structures and vibrations, from starts that learned potentials proposed, and r²SCAN+rVV10, optB88-vdW and RPBE are single points on those structures. optB88-vdW is close kin to rev-vdW-DF2, so their agreement shows little, and RPBE has no dispersion, so it binds large fragments too weakly. A star marks what is adsorbed. Each fragment is alone in its cell on a clean face, where a film that grows is crowded and rough. Energies are electronic, with no zero-point energy unless they say so. Against 9 binding energies of H, O and small molecules on Ru, Rh and Ir, derived from measurements, the mean absolute error was 0.33 eV (29% of the mean size) in rev-vdW-DF2, 0.49 (43%) in r²SCAN+rVV10, 0.33 (29%) in optB88-vdW and 0.29 (25%) in RPBE. In rev-vdW-DF2, all of them were too strong. RPBE's error is mostly that of NH₃ and two alkanes, which it binds too weakly or not at all. In rev-vdW-DF2, 7 differences between them of over 0.2 eV (0.61 on average) were 25% off, and 100% had the right sign. So rev-vdW-DF2 missed our pass mark (0.2 eV and 25%, with differences under 50% off and 85% right in sign). Trends between faces are barely tested. No measured case had a halogen, a precursor or a large ligand, or was on Mo or a compound."], "members": [{"member": "Ir(111)", "rev-vdW-DF2": -0.43, "r²SCAN+rVV10": -0.59, "optB88-vdW": -0.34, "RPBE": -0.01}, {"member": "Ni(111)", "rev-vdW-DF2": -0.18, "r²SCAN+rVV10": -0.25, "optB88-vdW": -0.12, "RPBE": 0.04}, {"member": "Rh(111)", "rev-vdW-DF2": -0.42, "r²SCAN+rVV10": -0.58, "optB88-vdW": -0.32, "RPBE": -0.08}], "agreement": {"margin": 0.05, "all methods but RPBE": {"on_each_member's_sign": {"agree": 3, "disagree": 0}, "on_each_pair's_order": {"agree": 2, "disagree": 0, "too_close_to_tell": 1}}, "all methods": {"on_each_member's_sign": {"agree": 1, "disagree": 0, "too_close_to_tell": 2}, "on_each_pair's_order": {"agree": 1, "disagree": 0, "too_close_to_tell": 2}}, "r²SCAN+rVV10 against rev-vdW-DF2": {"on_each_member's_sign": {"agree": 3, "disagree": 0}, "on_each_pair's_order": {"agree": 2, "disagree": 0, "too_close_to_tell": 1}, "mean_difference": -0.13, "mean_absolute_difference_as_percent_of_the_mean_size": 37.9, "mean_absolute_difference_in_changes_between_members_as_percent_of_their_mean_size": 36.0}, "optB88-vdW against rev-vdW-DF2": {"on_each_member's_sign": {"agree": 3, "disagree": 0}, "on_each_pair's_order": {"agree": 2, "disagree": 0, "too_close_to_tell": 1}, "mean_difference": 0.0833, "mean_absolute_difference_as_percent_of_the_mean_size": 24.3, "mean_absolute_difference_in_changes_between_members_as_percent_of_their_mean_size": 16.0}, "RPBE against rev-vdW-DF2": {"on_each_member's_sign": {"agree": 1, "disagree": 0, "too_close_to_tell": 2}, "on_each_pair's_order": {"agree": 1, "disagree": 0, "too_close_to_tell": 2}, "mean_difference": 0.327, "mean_absolute_difference_as_percent_of_the_mean_size": 95.1, "mean_absolute_difference_in_changes_between_members_as_percent_of_their_mean_size": 80.0}}}, {"quantity": "the barrier, as the rise from the reactants to the highest of them, the top and the products, in eV", "methods_and_checks": ["Plane-wave PAW DFT. rev-vdW-DF2 made the structures and vibrations, from starts that learned potentials proposed, and r²SCAN+rVV10, optB88-vdW and RPBE are single points on those structures. optB88-vdW is close kin to rev-vdW-DF2, so their agreement shows little, and RPBE has no dispersion, so it binds large fragments too weakly. A star marks what is adsorbed. Each fragment is alone in its cell on a clean face, where a film that grows is crowded and rough. Energies are electronic, with no zero-point energy unless they say so. Against 15 barriers of small molecules on Ru, Rh, Ir and NiAl, derived from measurements (three are those of functionals that match molecular beams, one of them RPBE), the mean absolute error was 0.41 eV (46% of the mean size) in rev-vdW-DF2, 0.50 (55%) in r²SCAN+rVV10, 0.35 (39%) in optB88-vdW and 0.16 (18%) in RPBE. On average rev-vdW-DF2 put the 7 from the gas 0.56 eV (77%) too low, the 5 splittings on the surface 0.29 eV (31%) too low and the 3 recombinations 0.28 eV (22%) too high. In rev-vdW-DF2, 29 differences between them of over 0.2 eV (0.87 on average) were 58% off, and 86% had the right sign. So rev-vdW-DF2 missed our pass mark (0.2 eV and 25%, with differences under 50% off and 85% right in sign). RPBE met it. Trends between faces are barely tested. No measured case had a halogen, a precursor or a large ligand, or was on Mo or a silicide."], "members": [{"member": "Ir(111)", "rev-vdW-DF2": 0.49, "r²SCAN+rVV10": 0.39, "optB88-vdW": 0.61, "RPBE": 0.84}, {"member": "Ni(111)", "rev-vdW-DF2": 0.39, "r²SCAN+rVV10": 0.39, "optB88-vdW": 0.48, "RPBE": 0.56}, {"member": "Rh(111)", "rev-vdW-DF2": 0.34, "r²SCAN+rVV10": 0.28, "optB88-vdW": 0.45, "RPBE": 0.6}], "agreement": {"margin": 0.05, "all methods but RPBE": {"on_each_member's_sign": {"agree": 3, "disagree": 0}, "on_each_pair's_order": {"agree": 1, "disagree": 0, "too_close_to_tell": 2}}, "all methods": {"on_each_member's_sign": {"agree": 3, "disagree": 0}, "on_each_pair's_order": {"agree": 1, "disagree": 0, "too_close_to_tell": 2}}, "r²SCAN+rVV10 against rev-vdW-DF2": {"on_each_member's_sign": {"agree": 3, "disagree": 0}, "on_each_pair's_order": {"agree": 1, "disagree": 0, "too_close_to_tell": 2}, "mean_difference": -0.0533, "mean_absolute_difference_as_percent_of_the_mean_size": 13.1, "mean_absolute_difference_in_changes_between_members_as_percent_of_their_mean_size": 66.7}, "optB88-vdW against rev-vdW-DF2": {"on_each_member's_sign": {"agree": 3, "disagree": 0}, "on_each_pair's_order": {"agree": 2, "disagree": 0, "too_close_to_tell": 1}, "mean_difference": 0.107, "mean_absolute_difference_as_percent_of_the_mean_size": 26.2, "mean_absolute_difference_in_changes_between_members_as_percent_of_their_mean_size": 20.0}, "RPBE against rev-vdW-DF2": {"on_each_member's_sign": {"agree": 3, "disagree": 0}, "on_each_pair's_order": {"agree": 2, "disagree": 0, "too_close_to_tell": 1}, "mean_difference": 0.26, "mean_absolute_difference_as_percent_of_the_mean_size": 63.9, "mean_absolute_difference_in_changes_between_members_as_percent_of_their_mean_size": 120.0}}}]}